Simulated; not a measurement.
{"formula": "MgCO3", "space_group": "P321", "property": "piezoelectric response", "method": {"name": "r²SCAN, from the Berry phases and stresses of strained cells, the Born charges and the vibrations at Γ, at 0 K", "program": "dft", "known_error": "In our tests of r²SCAN on three crystals like wurtzite, d₃₃ was 2 to 20% from the measured one, and a soft crystal's coefficients, or those whose electrons' and atoms' parts largely cancel, can be much further off."}, "notes": ["The coefficients are the independent ones of one domain, in Voigt's notation, with x along a and y in the plane of a and b. e is for a held strain, and d for a free crystal. Both change sign in the inverted crystal.", "The remaining notes are on the crystal's structure and ground state.", "The gap in r²SCAN is typically 20 to 30% too narrow, by our tests."], "caution": "Some of these results are doubtful; see the notes after them.", "structure": {"cell": {"a": 4.62, "c": 7.644}, "sites": [["Mg", "1a", 0, 0, 0], ["Mg", "2d", "1/3", "2/3", 0.3366], ["C", "1b", 0, 0, 0.5], ["C", "2d", "1/3", "2/3", 0.8262], ["O", "3f", 0.7221, 0, 0.5], ["O", "6g", 0.0566, 0.3875, 0.8266]], "relaxed_in": "r²SCAN", "starting_structure": "a guess, made by putting other elements into another crystal's structure, and relaxing or resizing it with learned potentials"}, "values": {"largest_longitudinal_e_C_per_m2": 0.08, "largest_longitudinal_d_pC_per_N": 0.5, "largest_shear_d_pC_per_N": 1.0, "size_of_hydrostatic_d_pC_per_N": 0.0, "largest_longitudinal_g_mV_m_per_N": 7.4, "largest_thickness_coupling_k2_percent": 0.0, "largest_shear_thickness_coupling_k2_percent": 0.1, "largest_clamped_film_e31f_C_per_m2": 0.11, "largest_harvesting_figure_GPa": 0.18, "e_C_per_m2": {"e11": 0.08, "e14": 0.01}, "d_pC_per_N": {"d11": 0.5, "d14": -0.2}, "elastic_constants_GPa": {"C11": 256, "C12": 75.5, "C13": 56.9, "C33": 172, "C44": 32.7, "C14": 17.1}}, "ground_state": {"method": "r²SCAN", "program": "dft", "energy_above_hull_meV_per_atom": 28, "magnetic_order": "none"}, "notes_on_the_results": {"notes": ["The longitudinal e is largest in size along a, at +0.08 C/m². Of that, −0.15 comes from the electrons with the atoms held, and +0.23 from the atoms' shifts, to which the vibration at 1427 cm⁻¹ (74% C and 26% O, by kinetic energy) gives +0.26.", "A plate's most nearly longitudinal thickness vibration has a coupling k² of under 0.1%, however the plate is cut. A shear thickness vibration's k² is up to 0.1%, with the normal along (x, y, z) = (0.00, −1.00, 0.07). Its motion is along (x, y, z) = (1.00, 0.00, 0.00), with an e of 0.08 C/m² in size and a stiffness at zero field of 87.8 GPa. The static permittivity along that normal is 7.3.", "In a film that its substrate holds in the plane, the transverse coefficient e₃₁,f, which is the charge on its faces for a stretch in the plane, is up to 0.11 C/m² in size, with the film's normal along a. With that normal, e₃₁,f is −0.11 C/m² for a stretch along (x, y, z) = (0.00, 1.00, −0.05), against −0.02 for one across that. Of the −0.11, +0.19 comes from the electrons with the atoms held, and −0.30 from the atoms' shifts, to which the vibration at 1427 cm⁻¹ (74% C and 26% O, by kinetic energy) gives −0.34. The harvesting figure e₃₁,f²/ε is up to 0.18 GPa, with the normal along a, where the film's relative permittivity is 7.3.", "In size, the largest longitudinal d is 0.5 pC/N, along a. The largest voltage coefficient g of a plate with electrodes on its faces, which is d over the free crystal's permittivity, both along its normal, is 7.4 mV m/N, along a. The largest shear coefficient of any cut is 1.0 pC/N in size, with the field along (x, y, z) = (0.00, −0.99, 0.10), and the shear in a plane that contains the field. The crystal isn't polar, so an equal pressure on all sides gives no polarisation.", "No total e here reaches 0.1 C/m², and two programs' values can differ by 0.02 C/m², so e and the figures that follow from it are rough.", "Without the outer atoms of its molecular groups or complex anions, the crystal is within 0.2 Å of having an inversion centre. So the effect rests on the orientation that those have here.", "The remaining notes are on the crystal's structure and ground state.", "The crystal lies 28 meV per atom above another structure of this formula, a measured one (COD 9000971) in space group R-3c."]}, "run_times": {"this_property": ["r²SCAN DFPT Γ-point phonons, permittivity and Born charges with their ground state (15 atoms, 75 k-points, further k-points of its own for the field's response): 19 s on 16 vCPUs (Intel Xeon).", "r²SCAN single point with Berry-phase polarisation, 5 runs (15 atoms, 144 k-points): 4 to 8 s each on 4 vCPUs (AMD EPYC), summing to 34 s.", "Together these used 7.3 vCPU-minutes."]}}